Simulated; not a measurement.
{"formula": "Sr2ZnRhO6", "space_group": "Fm-3m", "property": "Bader charges", "method": {"name": "r²SCAN, with Bader's analysis of the density", "program": "our DFT code", "known_error": "In our tests on over 100 crystals, our DFT code's and VASP's mean charges of an element differed by 0.01 e in the median, and by about 0.3 e at most, in perchlorates, where our DFT code's match a calculation with all the electrons."}, "notes": ["A Bader charge is not an oxidation state: in a salt it's usually smaller, and in an alloy it also counts how the atoms share the space.", "Our own script averages the atoms' charges, and gives any maximum of the density on a bond between two like atoms of a non-metal or metalloid to those atoms.", "The remaining notes are on the crystal's structure and ground state.", "r²SCAN can choose the wrong magnetic order, or give one to a crystal that really has none."], "caution": "The crystal's structure or ground state is in some doubt; see the notes after the results.", "structure": {"cell": {"a": 7.885}, "sites": [["Sr", "8c", 0.25, 0.25, 0.25], ["Zn", "4a", 0, 0, 0], ["Rh", "4b", 0.5, 0.5, 0.5], ["O", "24e", 0.257, 0, 0]], "relaxed_in": "r²SCAN", "starting_structure": "a calculated one from the Open Quantum Materials Database"}, "values": {"mean_charges_e": {"Sr": 1.65, "Zn": 1.45, "Rh": 1.99, "O": -1.12}, "mean_basin_volumes_Å3": {"Sr": 16.0, "Zn": 7.8, "Rh": 9.2, "O": 12.3}}, "ground_state": {"method": "r²SCAN", "program": "our DFT code", "energy_above_hull_meV_per_atom": 0, "magnetic_order": "antiferromagnetic"}, "notes_on_the_results": {"notes": ["The remaining notes are on the crystal's structure and ground state.", "Without a U, the gap in r²SCAN of a compound with moments on an open d shell can be several times too narrow.", "The ground state leaves out spin–orbit coupling, which is strong on Rh, and can change or remove the moments, and with them the order and any gap."]}, "run_times": {"this_property": ["Our DFT code, r²SCAN single point with Bader charges (20 atoms, 150 k-points, spin-polarised): 34 s on 4 vCPUs (AMD EPYC)."]}}